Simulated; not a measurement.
{"formula": "NbPt4", "space_group": "Imma", "property": "relaxed structure and formation energy", "method": {"name": "r²SCAN", "program": "our DFT code", "known_error": "On alloys and other crystals with few anions or none in our tests, it missed measured formation enthalpies by 0.05 eV per atom and volumes by 1.5% on average. Its competing phases and elements may have used any of our builds. Put on one zero, their energies agreed within 0.13 meV per atom in nine of ten, but about one magnetic run in fifty ended in another state."}, "notes": ["A learned potential took the relaxation's first steps, and DFT finished it. No distortion of lower symmetry was looked for, except any that an order of spins or orbitals brings, so the crystal may be unstable against one.", "The values with spin–orbit coupling rest on a further run, with no atom moved. All the others leave it out. In our tests on six compounds, our DFT code and VASP differed by 0.01 eV per atom on average in the coupling's effect on the formation energy.", "The hull is built from a list of measured and predicted phases of these elements, in the same method. Most of those were relaxed by a learned potential and then loosely by DFT, which in a few left the potential's cell as it was.", "In our tests the cohesive energies of 22 transition metals missed by 0.4 eV per atom on average, and a compound carries its elements' errors in proportion.", "The states at the Fermi level are averaged over about 0.1 eV.", "A label such as Pt1 counts that element's sites, in the structure's order.", "The formation energy is relative to bcc Nb and fcc Pt."], "structure": {"cell": {"a": 4.004, "b": 5.539, "c": 14.365}, "sites": [["Nb", "4e", 0, 0.25, 0.3907], ["Pt", "4a", 0, 0, 0], ["Pt", "4e", 0, 0.25, 0.589], ["Pt", "8h", 0, 0.0039, 0.8127]], "relaxed_in": "r²SCAN", "before_relaxation": {"source": "a calculated one from the Alexandria database", "space_group": "Imma", "cell": {"a": 4.061, "b": 5.58, "c": 14.367}, "sites": [["Nb", "4e", 0, 0.25, 0.39], ["Pt", "4a", 0, 0, 0], ["Pt", "4e", 0, 0.25, 0.59], ["Pt", "8h", 0, 0.0042, 0.8121]]}}, "values": {"formation_energy_eV_per_atom": -0.537, "energy_above_hull_meV_per_atom": 75, "cohesive_energy_eV_per_atom": 6.37, "band_gap_eV": 0.0, "states_at_fermi_level_per_eV_per_atom": 0.38, "unenhanced_sommerfeld_coefficient_mJ_per_K2_per_mol_of_atoms": 0.9, "density_g_per_cm3": 18.2, "volume_Å3_per_atom": 15.93, "magnetic_order": "none", "formation_energy_with_spin_orbit_eV_per_atom": -0.519, "band_gap_with_spin_orbit_eV": 0.0, "states_at_fermi_level_with_spin_orbit_per_eV_per_atom": 0.39, "dimensions_of_bonding": 3, "is_polar": false, "nearest_neighbours_Å": {"Nb–Pt": 2.69, "Pt–Pt": 2.69}, "neighbours": {"Nb": "13 Pt at 2.69 to 3.24 Å", "Pt1": "8 Pt (2 at 2.69, 4 at 2.75 and 2 at 2.77 Å) and 4 Nb at 2.90 Å [cuboctahedron]", "Pt2": "8 Pt (4 at 2.75 and 4 at 2.80 Å) and 3 Nb (2 at 2.79 and 1 at 2.85 Å)", "Pt3": "7 Pt at 2.69 to 2.81 Å and 3 Nb (2 at 2.69 and 1 at 3.24 Å)"}, "lowest_mixture_of_other_formulas": [{"formula": "NbPt3", "space_group": "Pmmn", "share_of_atoms": 0.64, "formation_energy_eV_per_atom": -0.724, "structure_is_from": "the Materials Project"}, {"formula": "NbPt8", "space_group": "I4/mmm", "share_of_atoms": 0.36, "formation_energy_eV_per_atom": -0.415, "structure_is_by_analogy": true}], "energy_above_that_mixture_meV_per_atom": 75}, "notes_on_the_results": {"notes": ["Another structure of this formula, one from the Materials Project in space group R-3m, lies 283 meV per atom above the crystal.", "No lower state came from starting with parallel spins."]}, "run_times": {"relaxation_and_ground_state": ["The learned potential PET-MAD, first guess at the structure, which DFT may not use (10 atoms): 7 s on 4 vCPUs (AMD EPYC).", "Our DFT code, r²SCAN single point, 5 runs (10 atoms): from 11 s (200 k-points, light settings) to 36 s (200 k-points, spin-polarised, light settings) on 4 vCPUs (Intel Xeon), summing to 2.0 min.", "Our DFT code, r²SCAN relaxation (10 atoms, 240 k-points, 6 steps): 11 s on 16 vCPUs (Intel Xeon).", "Our DFT code, r²SCAN single point with band energies (10 atoms, 320 k-points, bands at 233 k-points): 31 s on 16 vCPUs (Intel Xeon).", "Our DFT code, r²SCAN single point with density of states (10 atoms, 144 k-points, 1,152-point k-mesh for the density of states): 8 s on 16 vCPUs (Intel Xeon).", "Our DFT code, r²SCAN+SOC single point with density of states (10 atoms, 144 k-points, 1,152-point k-mesh for the density of states): 84 s on 16 vCPUs (Intel Xeon).", "Together these used 44 vCPU-minutes."]}}